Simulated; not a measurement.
{"material": "amorphous SiO₂/largely crystalline HfO₂ with an oxide layer of 75% Ge and 25% Ta", "family": "dipole layers between amorphous silica and largely crystalline hafnia", "design": {"dopant": "Ta", "codopant": "Ge", "share": 75}, "added_cations_1e14_per_cm2": {"Ge": 5.44, "Ta": 1.81}, "method": "Learned potentials made this structure. NEP89 quenched the two films, and PET-MAD relaxed them, and then, with every mass set to 25 u, melted the middle of the stack at 5000 K, held it at 3200 K for 4.5 ps, cooled it to 1400 K in 9 ps and then to 100 K, and relaxed it. r²SCAN at 500 eV (PAW, Γ point, dipole correction) then relaxed it for up to 12 steps, towards 0.12 eV/Å. Atoms tagged 0 stayed where the potentials put them, and those tagged 2 moved as one body. The undoped stacks' and crystalline oxides' values were calculated beforehand in the DFT code, with the same PAW files. A threshold shift is the vacuum step of a blank, which is the same stack with a layer of HfO₂, less this stack's.", "check_against_measurements": "This method missed its check: for six elements, differences between mean shifts were 0.32 V off, where 0.25 was allowed and predicting no change gives 0.44. That supports a large change's direction, and not its size. The other quantities are unchecked. No measured shift was compared for Ge.", "limits": "There is no silicon channel, gate metal or fixed charge, and the layer was put at the interface by hand. The potentials have no explicit long-range electrostatics. PET-MAD's energies favour large dipoles more than r²SCAN's do, so it probably exaggerates differences between layers. The slab's free faces can set its gap. The melt's height is fixed by an assumed volume for each oxide, which the added thickness mostly repeats.", "note": "This is one small glass. Its step scatters from glass to glass by 0.6 to 1.2 V, depending on the layer, so only the mean of many is a prediction. A state's shares are as the DFT code divides it among the atoms, and another division would give other shares.", "zero_of_the_shifts": "The blank only adds HfO₂ to HfO₂, which should shift nothing, yet its vacuum step lies 0.26 ± 0.05 V from that of the stack with no layer, for an unknown cause. So the zero of these shifts is unsure by about that much, and those from the blank were mostly more negative than the measured ones. This layer's mean shift is negative from the blank and positive from the stack with no layer, so the calculation doesn't show which way it moves a threshold.", "threshold_shift_of_all_cells_V": {"mean": -0.209, "standard_error": 0.072, "cells": 126, "mean_from_the_stack_with_no_layer": 0.06}, "r2SCAN": {"vacuum_step_hafnia_less_silica_eV": -1.167, "slab_gap_eV": 3.929, "highest_filled_state_shares": {"Si": 0.0, "O": 0.95, "Hf": 0.04, "Ge": 0.0, "Ta": 0.0}, "lowest_empty_state_shares": {"Si": 0.03, "O": 0.52, "Hf": 0.07, "Ge": 0.21, "Ta": 0.17}, "threshold_shift_V": -0.766, "largest_force_left_eV_per_angstrom": 0.088, "dopants": {"Ge": {"effective_coordination_number": 3.93, "oxygen_bond_angstrom": 1.748, "share_of_its_oxygens_on_Si": 0.14, "share_of_its_oxygens_on_Hf": 0.68}, "Ta": {"effective_coordination_number": 4.73, "oxygen_bond_angstrom": 1.914, "share_of_its_oxygens_on_Si": 0.6, "share_of_its_oxygens_on_Hf": 0.2}}, "Si_O_Si_bridges": 42, "oxygens_on_one_Si": 12, "O_O_bonds": 0}, "structure_from_the_learned_potentials": {"cell_angstrom": [10.5, 10.5, 29.0], "elements": "Si O O O O Si Si O O O Si O Si O O Si Si O Si Si O O O O O O O Si O O Si O O O O O O O Si O Si Si O O Si O Si O O O O Si O O O O Si O O O Si O O Si O O Si O O Si Si Si O Hf Hf O O O O O O O O Hf O Hf O O O O O Hf O Hf O Hf O O O O O Hf Hf O O Hf Hf O O O O O Hf Hf O O O O Hf Hf O O O O Hf Hf O O O O Hf Hf O O Hf Hf O Hf Hf O O O Hf O Ge Ge O O O O Ge Ta O Ge O O O Ge O O O Ge O O O Ta O O O", "tags": "0000010110110111001010101011001011000011011001010110110111100001101001002212221211111122212121211221211122121112221111221221121112222221122122111111111111111111111111111", "positions_angstrom": [[2.89, 8.423, 5.667], [7.888, 6.806, 6.015], [8.286, 2.009, 6.993], [9.665, 8.575, 5.519], [4.387, 8.602, 5.092], [7.982, 5.605, 13.915], [6.776, 9.222, 8.548], [4.019, 3.646, 9.565], [10.408, 3.345, 12.257], [8.072, 8.752, 7.685], [8.828, 0.117, 12.358], [8.86, 4.921, 10.723], [1.938, 3.24, 6.734], [7.719, 0.092, 9.214], [8.946, 6.667, 13.14], [8.37, 6.012, 9.639], [1.843, 8.073, 8.208], [3.144, 2.26, 6.254], [8.263, 7.58, 11.922], [1.388, 6.0, 6.209], [5.993, 2.203, 10.476], [4.971, 0.527, 5.502], [6.802, 6.891, 11.928], [1.742, 9.541, 5.31], [6.746, 6.052, 9.535], [8.966, 5.626, 8.203], [8.85, 7.402, 10.396], [10.159, 4.778, 16.084], [0.643, 9.047, 7.667], [0.4, 2.81, 6.43], [9.102, 0.963, 9.633], [2.182, 4.626, 5.971], [4.43, 6.75, 10.732], [7.73, 4.18, 13.217], [7.006, 9.18, 5.257], [5.868, 2.868, 5.946], [1.496, 6.551, 7.74], [10.315, 5.756, 5.911], [5.869, 6.03, 10.922], [5.658, 8.765, 9.722], [8.16, 8.385, 6.09], [1.49, 3.088, 12.659], [2.159, 4.48, 13.26], [10.125, 0.452, 6.039], [8.85, 5.644, 6.58], [9.009, 2.557, 10.116], [0.329, 9.528, 6.129], [2.614, 8.223, 9.625], [4.987, 1.571, 8.005], [7.755, 1.36, 12.359], [0.512, 8.278, 18.145], [9.874, 1.693, 7.011], [9.696, 0.234, 10.964], [3.688, 9.279, 11.574], [2.157, 7.042, 5.232], [5.758, 4.554, 11.531], [4.126, 8.312, 10.334], [0.884, 4.358, 10.175], [8.17, 9.127, 12.287], [5.635, 9.435, 7.422], [4.702, 1.822, 6.413], [6.578, 3.609, 8.308], [3.113, 8.473, 7.284], [9.967, 3.75, 10.752], [5.422, 2.342, 13.422], [1.97, 3.516, 8.319], [2.364, 3.568, 9.87], [10.328, 1.296, 8.496], [8.047, 4.34, 6.116], [5.356, 2.782, 9.101], [7.188, 3.207, 6.838], [5.518, 9.542, 5.808], [3.644, 2.011, 22.081], [0.143, 0.541, 23.474], [10.371, 4.68, 19.632], [7.139, 2.01, 22.085], [5.388, 4.498, 23.85], [5.394, 6.939, 23.901], [2.328, 6.583, 16.592], [5.395, 9.748, 23.847], [1.942, 8.54, 20.304], [5.472, 6.044, 20.202], [1.609, 5.818, 19.453], [3.648, 9.575, 19.643], [10.218, 5.181, 17.616], [8.806, 2.044, 18.462], [0.14, 4.538, 21.894], [0.138, 7.262, 22.088], [0.148, 9.79, 21.889], [8.857, 8.588, 20.287], [1.896, 9.745, 23.845], [3.716, 5.227, 19.895], [3.64, 4.539, 21.895], [4.432, 6.314, 17.001], [0.141, 2.013, 22.087], [5.052, 2.241, 18.617], [4.226, 4.489, 18.133], [3.641, 7.26, 22.091], [8.889, 4.498, 23.849], [8.791, 3.272, 20.186], [7.146, 7.258, 22.082], [3.054, 0.525, 16.205], [7.063, 4.961, 19.833], [2.086, 3.381, 20.208], [1.895, 1.686, 23.897], [3.644, 0.54, 23.472], [7.095, 10.485, 16.592], [8.887, 6.942, 23.908], [5.472, 8.854, 20.19], [7.48, 3.688, 18.004], [0.237, 2.738, 18.529], [3.647, 9.784, 21.89], [7.142, 5.792, 23.478], [8.89, 3.128, 22.376], [5.473, 3.422, 20.182], [5.032, 7.978, 16.123], [6.862, 1.119, 18.629], [6.469, 6.003, 17.552], [7.14, 0.543, 23.476], [8.891, 8.378, 22.373], [4.468, 0.898, 19.795], [1.889, 4.494, 23.849], [8.895, 9.751, 23.841], [3.079, 2.055, 17.867], [10.471, 1.396, 15.06], [1.891, 8.376, 22.373], [3.548, 7.163, 18.711], [9.207, 0.405, 19.427], [7.254, 9.306, 15.034], [5.389, 1.691, 23.904], [5.39, 3.13, 22.376], [5.394, 8.376, 22.374], [1.885, 6.937, 23.903], [7.142, 9.788, 21.893], [0.136, 5.79, 23.479], [7.269, 9.749, 19.739], [3.543, 9.807, 17.684], [1.892, 3.128, 22.374], [3.638, 5.79, 23.481], [1.117, 0.508, 16.326], [8.889, 1.691, 23.903], [7.142, 4.536, 21.894], [0.151, 9.464, 19.749], [3.277, 10.058, 14.461], [3.624, 8.876, 13.28], [5.026, 2.564, 15.123], [2.56, 7.452, 13.587], [2.347, 2.708, 11.279], [3.367, 2.439, 15.341], [1.368, 1.93, 13.739], [1.768, 7.112, 18.217], [6.635, 2.908, 12.147], [6.184, 3.777, 15.571], [7.142, 4.734, 16.625], [3.999, 5.412, 15.213], [9.635, 0.211, 13.725], [10.218, 3.23, 15.772], [1.798, 2.072, 19.049], [8.71, 1.138, 16.556], [8.567, 5.176, 15.539], [5.263, 8.334, 13.345], [6.129, 8.013, 14.795], [7.252, 9.095, 17.901], [5.422, 1.239, 16.342], [1.633, 0.448, 19.616], [2.331, 5.872, 14.545], [0.493, 5.662, 15.047], [6.716, 6.354, 14.602], [8.824, 5.835, 19.849]]}, "structure_after_r2SCAN": {"cell_angstrom": [10.5, 10.5, 29.0], "elements": "Si O O O O Si Si O O O Si O Si O O Si Si O Si Si O O O O O O O Si O O Si O O O O O O O Si O Si Si O O Si O Si O O O O Si O O O O Si O O O Si O O Si O O Si O O Si Si Si O Hf Hf O O O O O O O O Hf O Hf O O O O O Hf O Hf O Hf O O O O O Hf Hf O O Hf Hf O O O O O Hf Hf O O O O Hf Hf O O O O Hf Hf O O O O Hf Hf O O Hf Hf O Hf Hf O O O Hf O Ge Ge O O O O Ge Ta O Ge O O O Ge O O O Ge O O O Ta O O O", "tags": "0000010110110111001010101011001011000011011001010110110111100001101001002212221211111122212121211221211122121112221111221221121112222221122122111111111111111111111111111", "positions_angstrom": [[2.89, 8.423, 5.667], [7.888, 6.806, 6.015], [8.286, 2.009, 6.993], [9.665, 8.575, 5.519], [4.387, 8.602, 5.092], [8.169, 5.446, 13.898], [6.776, 9.222, 8.548], [4.045, 3.633, 9.558], [10.512, 3.225, 12.278], [8.072, 8.752, 7.685], [8.922, 0.0, 12.333], [8.932, 4.848, 10.723], [1.938, 3.24, 6.734], [7.722, 0.08, 9.217], [9.114, 6.525, 13.118], [8.427, 5.954, 9.662], [1.843, 8.073, 8.208], [3.144, 2.26, 6.254], [8.399, 7.464, 11.937], [1.388, 6.0, 6.209], [6.025, 2.141, 10.45], [4.971, 0.527, 5.502], [6.939, 6.778, 11.949], [1.742, 9.541, 5.31], [6.806, 6.0, 9.567], [8.966, 5.626, 8.203], [8.964, 7.32, 10.402], [10.372, 4.544, 16.052], [0.643, 9.047, 7.667], [0.4, 2.81, 6.43], [9.124, 0.914, 9.639], [2.182, 4.626, 5.971], [4.513, 6.68, 10.754], [7.873, 4.047, 13.166], [7.006, 9.18, 5.257], [5.868, 2.868, 5.946], [1.496, 6.551, 7.74], [10.315, 5.756, 5.911], [5.95, 5.955, 10.962], [5.684, 8.713, 9.707], [8.16, 8.385, 6.09], [1.607, 2.93, 12.625], [2.309, 4.304, 13.217], [10.125, 0.452, 6.039], [8.85, 5.644, 6.58], [9.04, 2.494, 10.181], [0.329, 9.528, 6.129], [2.66, 8.161, 9.616], [4.987, 1.571, 8.005], [7.824, 1.219, 12.329], [0.844, 8.006, 18.1], [9.874, 1.693, 7.011], [9.755, 0.132, 10.919], [3.772, 9.164, 11.595], [2.157, 7.042, 5.232], [5.842, 4.47, 11.55], [4.175, 8.226, 10.327], [0.948, 4.312, 10.223], [8.286, 9.005, 12.296], [5.635, 9.435, 7.422], [4.702, 1.822, 6.413], [6.578, 3.609, 8.308], [3.113, 8.473, 7.284], [10.038, 3.68, 10.796], [5.551, 2.233, 13.408], [1.97, 3.516, 8.319], [2.399, 3.513, 9.862], [10.328, 1.296, 8.496], [8.047, 4.34, 6.116], [5.377, 2.766, 9.104], [7.188, 3.207, 6.838], [5.518, 9.542, 5.808], [3.998, 1.692, 22.033], [0.497, 0.221, 23.426], [10.683, 4.407, 19.603], [7.493, 1.691, 22.038], [5.742, 4.178, 23.803], [5.748, 6.62, 23.854], [2.598, 6.274, 16.581], [5.749, 9.428, 23.799], [2.289, 8.224, 20.239], [5.789, 5.738, 20.197], [1.921, 5.523, 19.402], [4.006, 9.285, 19.608], [10.401, 4.874, 17.599], [9.142, 1.764, 18.428], [0.494, 4.219, 21.846], [0.492, 6.942, 22.041], [0.503, 9.47, 21.842], [9.21, 8.294, 20.232], [2.25, 9.425, 23.797], [4.044, 4.919, 19.86], [3.995, 4.22, 21.847], [4.719, 5.978, 16.925], [0.495, 1.694, 22.04], [5.387, 1.957, 18.574], [4.558, 4.176, 18.096], [3.996, 6.94, 22.043], [9.243, 4.179, 23.801], [9.121, 2.976, 20.131], [7.5, 6.938, 22.034], [3.296, 0.296, 16.222], [7.376, 4.676, 19.804], [2.448, 3.087, 20.178], [2.25, 1.367, 23.849], [3.998, 0.221, 23.424], [7.375, 10.277, 16.555], [9.242, 6.623, 23.861], [5.829, 8.55, 20.126], [7.753, 3.375, 17.962], [0.574, 2.453, 18.485], [4.002, 9.465, 21.842], [7.496, 5.472, 23.43], [9.244, 2.809, 22.328], [5.817, 3.122, 20.145], [5.253, 7.715, 16.158], [7.196, 0.824, 18.58], [6.757, 5.728, 17.554], [7.495, 0.223, 23.428], [9.245, 8.058, 22.326], [4.822, 0.601, 19.746], [2.243, 4.175, 23.802], [9.25, 9.432, 23.794], [3.401, 1.772, 17.858], [10.707, 1.166, 15.036], [2.245, 8.056, 22.325], [3.894, 6.845, 18.653], [9.544, 0.115, 19.367], [7.335, 9.171, 14.94], [5.743, 1.372, 23.856], [5.745, 2.811, 22.328], [5.749, 8.057, 22.327], [2.239, 6.617, 23.855], [7.496, 9.468, 21.845], [0.491, 5.471, 23.431], [7.623, 9.433, 19.665], [3.814, 9.539, 17.661], [2.246, 2.809, 22.326], [3.993, 5.47, 23.433], [1.365, 0.272, 16.299], [9.244, 1.371, 23.855], [7.497, 4.216, 21.846], [0.491, 9.186, 19.709], [3.505, 9.877, 14.463], [3.741, 8.685, 13.274], [5.217, 2.386, 15.13], [2.648, 7.294, 13.587], [2.389, 2.562, 11.202], [3.562, 2.217, 15.345], [1.545, 1.739, 13.671], [2.111, 6.856, 18.214], [6.739, 2.798, 12.116], [6.374, 3.613, 15.548], [7.416, 4.458, 16.622], [4.218, 5.193, 15.1], [9.769, 0.097, 13.675], [10.454, 3.003, 15.716], [2.12, 1.791, 19.029], [9.01, 0.885, 16.502], [8.784, 4.928, 15.488], [5.326, 8.013, 13.349], [6.267, 7.824, 14.776], [7.616, 8.842, 17.806], [5.699, 1.067, 16.336], [1.959, 0.176, 19.62], [2.524, 5.683, 14.516], [0.698, 5.466, 15.05], [6.942, 6.201, 14.622], [9.141, 5.544, 19.868]]}, "run_times": ["melt and quench of 2 cells with the learned potential PET-MAD, 64 runs (169 atoms): 2,138 to 6,758 s each on 4 vCPUs (AMD EPYC, Intel Xeon).", "r²SCAN relaxation, 127 runs (169 atoms): 109 to 902 s each on 16 vCPUs (AMD EPYC, Intel Xeon).", "HSE06 single point, 4 runs (169 atoms): 449 to 876 s each on 16 vCPUs (AMD EPYC, Intel Xeon)."]}